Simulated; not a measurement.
{"formula": "NiTe2O5", "space_group": "Pnma", "property": "magnetic ordering temperature, exchange couplings and magnons", "method": {"name": "r²SCAN+U (U = 2.4 eV on Ni) fit to collinear orders' energies, with a classical Monte Carlo", "program": "The DFT code and UppASD 6.0.2", "known_error": "On oxides and fluorides with a U it was mostly too low, and came within a quarter of the measured ordering temperature for 7 of 9 in our first test but only 1 of 11 in a second, where it gave 0.1 to 2 times the measured one, and it was far too high for a ferromagnetic iodide."}, "notes": ["The couplings are from the energies of collinear orders, with the relaxed crystal held. 12 runs were made, in cells of up to 128 atoms. The k-meshes have 8 to 18 points.", "The magnons are from linear spin-wave theory without anisotropy.", "The Curie–Weiss temperature is much rougher than an ordering temperature, and can have the wrong sign where couplings compete.", "A coupling's neighbours are the number of such pairs that an atom of its first site has, on average.", "With the same couplings, quantum spins S would have mean-field and Curie–Weiss temperatures (S + 1)/S times as large as these classical ones.", "With a U the couplings and magnons may still be too strong. Classical spins order too low, which can hide that in the temperature.", "The values leave out spin–orbit coupling.", "The remaining notes are on the crystal's structure and ground state.", "In our tests on oxides of divalent Mn or Ni, the gap in r²SCAN with a U was mostly too narrow, by up to 1.8 eV.", "r²SCAN+U can choose the wrong magnetic order, or give one to a crystal that really has none."], "structure": {"cell": {"a": 8.915, "b": 12.133, "c": 8.511}, "sites": [["Ni", "8d", 0.0184, 0.1228, 0.0152], ["Te", "4c", 0.107, 0.25, 0.7002], ["Te", "4c", 0.3363, 0.25, 0.1811], ["Te", "8d", 0.1485, 0.5128, 0.3381], ["O", "4c", 0.1243, 0.25, 0.1541], ["O", "4c", 0.4685, 0.25, 0.6309], ["O", "8d", 0.0091, 0.6286, 0.4021], ["O", "8d", 0.1162, 0.5137, 0.1198], ["O", "8d", 0.1534, 0.6302, 0.8218], ["O", "8d", 0.1906, 0.1129, 0.8533]], "relaxed_in": "r²SCAN+U (U = 2.4 eV on Ni)", "starting_structure": "a measured one from the Crystallography Open Database"}, "values": {"neel_temperature_K": 18, "mean_field_temperature_K": 25, "curie_weiss_temperature_K": -9.0, "model_keeps_the_order": true, "magnon_bandwidth_meV": 9.1, "fastest_magnon_speed_km_per_s": 2.4, "mean_spins_with_what_they_induce_μB": {"Ni": 2.0}, "chief_couplings": [{"pair": "Ni–Ni", "distance_Å": 3.01, "neighbours": 1, "spins": "parallel", "J_meV": 1.15}, {"pair": "Ni–Ni", "distance_Å": 3.09, "neighbours": 1, "spins": "parallel", "J_meV": 1.2}, {"pair": "Ni–Ni", "distance_Å": 5.99, "neighbours": 2, "spins": "opposed", "J_meV": 0.15}, {"pair": "Ni–Ni", "distance_Å": 6.08, "neighbours": 2, "spins": "parallel", "J_meV": -0.15}, {"pair": "Ni–Ni", "distance_Å": 6.34, "neighbours": 2, "spins": "opposed", "J_meV": -0.02}, {"pair": "Ni–Ni", "distance_Å": 6.64, "neighbours": 2, "spins": "opposed", "J_meV": -1.27}, {"pair": "Ni–Ni", "distance_Å": 6.74, "neighbours": 2, "spins": "opposed", "J_meV": -1.03}]}, "measured": ["The measured Néel temperature is 30 K (quoted by Moore et al., 2024)."], "ground_state": {"method": "r²SCAN+U", "program": "dft", "energy_above_hull_meV_per_atom": 8, "magnetic_order": "antiferromagnetic"}, "notes_on_the_results": {"notes": ["They are fitted to E = −Σ J e·e over pairs of unit vectors, so a positive J favours parallel spins. There are 7 couplings, out to 6.7 Å, which take in those of longer bonds. The fit misses the energies by 0.02 meV per spin, where those energies span 7.0 meV per spin.", "All of one atom's couplings add up to: Ni +6.41 meV. In such a sum each counts as positive where it favours this order. In the model, parallel spins lie 4.4 meV per spin above this order, with the structure held.", "In the model this order is stable against every small turn, so no spiral, canting or other order lies lower."]}, "run_times": {"this_property": ["r²SCAN+U single point, 12 runs (spin-polarised): from 31 s (64 atoms, 18 k-points) to 84 s (128 atoms, 8 k-points) on 16 vCPUs (AMD EPYC), summing to 11 min.", "UppASD, classical Heisenberg Monte Carlo temperature scan with the model's ground state and spin waves (8 spins and 48 couplings per cell, supercells of some thousands of spins): 30 s on 16 vCPUs (AMD EPYC).", "Together these used 3.1 vCPU-hours."]}}